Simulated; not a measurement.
{"formula": "TiFeIrAl", "space_group": "F-43m", "property": "point defect", "of": {"defect": "Si on Al's site"}, "method": {"name": "DD-RSH-CAM supercell at one k-point, with the atoms held where r²SCAN left them after a search in PBEsol, and corrected for its size", "program": "VASP 6.6.1, with our DFT code for the band gap and the permittivities, and pydefect 0.10.1 for the correction", "known_error": "Seventeen donors' levels were 0.19 eV from measured ones on average, but the six deeper than 0.1 eV were 0.4 off and the worst 1.7."}, "notes": ["Charges from +1 to −1 were calculated, in a supercell of 64 atoms whose images lie 10.3 Å apart. There, at one mean-value k-point, away from Γ, VASP relaxed nine defect structures with PBEsol, and then, with r²SCAN, the best at each charge that the defect held. A relaxation stops, often at its first step in the second functional, once it is predicted to gain under 4 meV more in the first or 8 meV in the second, and that gain is counted. One that runs out of steps may have up to 50 meV left. The size correction (after Kumagai and Oba) uses a static permittivity of 45.", "The remaining notes are on the crystal's structure and ground state.", "In an intermetallic compound, boride, carbide or silicide of a transition metal, the gap in r²SCAN can be too wide as well as too narrow."], "caution": "Some of these results are doubtful; see the notes after them.", "structure": {"cell": {"a": 5.946}, "sites": [["Ti", "4a", 0, 0, 0], ["Fe", "4c", 0.25, 0.25, 0.25], ["Ir", "4d", 0.75, 0.75, 0.75], ["Al", "4b", 0.5, 0.5, 0.5]], "relaxed_in": "r²SCAN", "starting_structure": "a calculated one from the Open Quantum Materials Database"}, "values": {"stable_charges": null, "transition_levels": null}, "ground_state": {"method": "r²SCAN", "program": "our DFT code", "energy_above_hull_meV_per_atom": 0, "magnetic_order": "none"}, "notes_on_the_results": {"notes": ["VASP then ran DD-RSH-CAM on two of the defect's structures and on the perfect cell, with the atoms held. Those are the states that were stable in r²SCAN or might become so, and the hybrid hasn't tested any other charge. The valence-band top is the perfect cell's highest level, moved by r²SCAN's step from its k-point to the true top, and the gap of 1.5 eV is DD-RSH-CAM's by our DFT code. These values leave out spin–orbit coupling, which narrows the ground state's gap by 0.02 eV. DD-RSH-CAM's share of exact exchange falls from 100% at short range to 4% at long range, which is the inverse of the crystal's electronic permittivity, and is half way between at 0.3 Å. Where a band edge is made of d levels whose shell isn't full, DD-RSH-CAM's gap can be far too wide: by 1 to 3 eV in the monoxides from MnO to NiO (Liu et al., 2020, J. Phys.: Condens. Matter 32, 015502). In our tests it is 0.7 eV too wide in TiO₂, whose shell is empty, and in LiCoO₂, whose cobalt has no moment, it is 6.5 eV where HSE06 gives 4.2.", "Its levels in DD-RSH-CAM aren't settled, since not every run finished soundly.", "Counting from the valence-band top, the study from r²SCAN's energies, in HSE06's gap of 1.6 eV, has (+1/0) shallow, under 0.01 eV from the conduction-band bottom by a hydrogen-like model.", "These further numbers aren't settled. DD-RSH-CAM has only a state at a charge of +1, and so no level."]}, "run_times": {"this_property": ["Our DFT code, r²SCAN DFPT permittivity and Born charges with their ground state (4 atoms, 9×9×9 k-mesh, 14×14×14 k-mesh for the density and further k-points of its own for the field's response): 38 s on 4 vCPUs (AMD EPYC).", "Our DFT code, RPA@r²SCAN dielectric matrix at one q-point with its ground state (4 atoms, 2×2×2 k-mesh, 472 empty bands, 150 eV screening cutoff): 7 s on 4 vCPUs (Intel Xeon).", "Our DFT code, DD-RSH-CAM single point (4 atoms, 7×7×7 k-mesh): 38 s on 16 vCPUs (Intel Xeon).", "Our DFT code, DD-RSH-CAM's screened stand-in single point with band energies (4 atoms, 7×7×7 k-mesh, bands at 1 k-point): 40 s on 16 vCPUs (Intel Xeon).", "Our DFT code, r²SCAN single point (4 atoms, 6×6×6 k-mesh): 3 s on 4 vCPUs (AMD EPYC).", "Our DFT code, HSE06 single point with band energies (4 atoms, 7×7×7 k-mesh, bands at 1 k-point): 18 s on 16 vCPUs (Intel Xeon).", "Our DFT code, r²SCAN single point with band energies (4 atoms, 7×7×7 k-mesh, bands at 4 k-points): 3 s on 4 vCPUs (AMD EPYC).", "Our DFT code, r²SCAN DFPT Γ-point phonons, permittivity and Born charges with their ground state (4 atoms, 9×9×9 k-mesh, 14×14×14 k-mesh for the density and further k-points of its own for the field's response): 46 s on 4 vCPUs (AMD EPYC).", "pydefect, finite-size charge corrections, 8 runs: 1 to 2 s each on 4 vCPUs (AMD EPYC), summing to 12 s.", "Its runs, timed or not, include those on the perfect crystal, and the semilocal search for the defect's structures."]}}